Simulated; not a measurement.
{"formula": "CaY2S4", "space_group": "Pnma", "property": "point defect", "of": {"defect": "interstitial Ca"}, "method": {"name": "HSE06 supercell at one k-point, with the atoms held where r²SCAN left them after a search in PBEsol, and corrected for its size", "program": "VASP 6.6.1, with our DFT code for the band gap and the permittivities, and pydefect 0.10.1 for the correction"}, "notes": ["Charges from +2 to 0 were calculated, in a supercell of 84 atoms whose images lie 11.7 Å apart. There, at one mean-value k-point, away from Γ, VASP relaxed six defect structures with PBEsol, and then, with r²SCAN, the best at each charge that the defect held. A relaxation stops, often at its first step in the second functional, once it is predicted to gain under 4 meV more in the first or 8 meV in the second, and that gain is counted. One that runs out of steps may have up to 50 meV left. The size correction (after Kumagai and Oba) uses a static permittivity of 14.3 to 15.5 by axis.", "Only its likeliest places were calculated, so a lower one may have been missed. Only the nearest neighbours are listed, so longer bonds may be left out.", "The remaining notes are on the crystal's structure and ground state.", "The gap in r²SCAN is typically 20 to 30% too narrow, by our tests."], "caution": "Some of these results are doubtful; see the notes after them.", "values": {"host_band_gap_eV": 2.47, "stable_charges": [2, 1, 0], "further_charges_may_be_stable": true, "transition_levels": [{"charges": "+2/+1", "above_valence_band_eV": 2.34, "below_conduction_band_eV": 0.13, "kind": "shallow donor"}, {"charges": "+1/0", "above_valence_band_eV": 2.43, "below_conduction_band_eV": 0.03, "kind": "shallow donor"}]}, "structure": {"cell": {"a": 12.997, "b": 3.898, "c": 13.133}, "sites": [["Ca", "4c", 0.1298, 0.25, 0.0819], ["Y", "4c", 0.3541, 0.25, 0.2967], ["Y", "4c", 0.3917, 0.25, 0.9168], ["S", "4c", 0.0288, 0.25, 0.8824], ["S", "4c", 0.2442, 0.25, 0.4744], ["S", "4c", 0.2821, 0.25, 0.737], ["S", "4c", 0.4672, 0.25, 0.1173]], "relaxed_in": "r²SCAN", "starting_structure": "a calculated one from the Materials Project"}, "ground_state": {"method": "r²SCAN", "program": "our DFT code", "energy_above_hull_meV_per_atom": 0, "magnetic_order": "none"}, "notes_on_the_results": {"notes": ["VASP then ran HSE06 on two of the defect's structures and on the perfect cell, with the atoms held. Those are the states that were stable in r²SCAN or might become so, and the hybrid hasn't tested any other charge. The valence-band top is the perfect cell's highest level, moved by r²SCAN's step from its k-point to the true top, and the gap of 2.5 eV is HSE06's by our DFT code.", "As the Fermi level rises through the gap, the defect's charge goes from +2 to +1, then 0. (+2/+1) is shallow: no deeper state of its electron was found, and a hydrogen-like model with a calculated band mass of 0.51 free-electron masses binds it by roughly 0.13 eV. (+1/0) is shallow: no deeper state of its electron was found, and a hydrogen-like model with a calculated band mass of 0.51 free-electron masses binds it by roughly 0.032 eV. No negative state was found to be stable in the gap.", "Counting from the valence-band top, the study from r²SCAN's energies, in the same gap, has (+2/+1) shallow, about 0.13 eV from the conduction-band bottom by a hydrogen-like model; (+1/0) shallow, about 0.032 eV from the conduction-band bottom by a hydrogen-like model.", "At a charge of +2, it has 4 S at 2.51 to 2.55 Å.", "In HSE06 some of the charge is in a band at a charge of +1, so that state is left out.", "No run was made at a negative charge, since the search stops where PBEsol shows no level of the defect's own for more electrons, so such a state isn't ruled out.", "These further numbers aren't settled. A state at a charge of +1 isn't counted, since some of the charge is in a band. If it is counted, then by HSE06's own states, at +2 and +1, (+2/+1) lies 0.07 eV below the conduction-band bottom. The energy of so spread an electron depends on the cell. At its one k-point, the perfect crystal's lowest empty level lies 0.34 eV above the conduction-band bottom, and the electron gains up to 0.07 eV by exchange with itself.", "A shallow level's depth isn't the hybrid's own, since the model takes its mass and permittivity from the study in r²SCAN. HSE06 often makes so wide a gap too narrow, by a few tenths of an eV or, in the widest, by over 2 eV, so levels may lie further from one edge or both than is given, and one just inside the true gap may be missed.", "The remaining notes are on the crystal's structure and ground state.", "Learned potentials relaxed some other structures of this formula and put them higher, and DFT didn't calculate them, so one may still be lower."], "on_the_method": {"known_error": "This sort of defect wasn't checked systematically, but donors' levels deeper than 0.1 eV were 0.3 eV from measured ones on average, and anion vacancies' 0.5 eV."}}, "run_times": {"this_property": ["Our DFT code, r²SCAN single point (28 atoms, 20 k-points): 20 s on 4 vCPUs (AMD EPYC).", "Our DFT code, HSE06 single point (28 atoms, 24 k-points): 3.9 min on 32 vCPUs (AMD EPYC).", "Our DFT code, r²SCAN single point with band energies (28 atoms, 32 k-points, bands at 4 k-points): 10 s on 16 vCPUs (AMD EPYC).", "Our DFT code, r²SCAN DFPT Γ-point phonons, permittivity and Born charges with their ground state (28 atoms, 24 k-points, further k-points of its own for the field's response): 3.6 min on 16 vCPUs (AMD EPYC).", "pydefect, finite-size charge corrections, 7 runs: 2 to 3 s each on 4 vCPUs, summing to 17 s.", "Its runs, timed or not, include those on the perfect crystal, and the semilocal search for the defect's structures."]}}